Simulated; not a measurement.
{"formula": "IrPd4Pt4", "space_group": "I4/mmm", "property": "magnetic ordering temperature, exchange couplings and magnons", "method": {"name": "r²SCAN linear response, with a classical Monte Carlo", "program": "The DFT code and UppASD 6.0.2"}, "notes": ["The spins are turned slightly, with all the electrons free to relax, and the energy is mapped on E = −Σ J e·e over pairs of unit vectors, so a positive J favours parallel spins.", "The Curie–Weiss temperature is much rougher than an ordering temperature, and can have the wrong sign where couplings compete.", "A coupling's neighbours are the number of such pairs that an atom of its first site has, on average.", "The values leave out spin–orbit coupling.", "The remaining notes are on the crystal's structure and ground state.", "The magnetic orders were compared without spin–orbit coupling, which is strong on Ir, and can change which is lowest.", "r²SCAN can give a metal moments that are too large, or that the real one lacks, and can choose the wrong order."], "caution": "Some of these results are doubtful; see the notes after them.", "values": {"curie_temperature_K": 367, "mean_field_temperature_K": 480, "curie_weiss_temperature_K": 422, "model_keeps_the_order": true, "magnon_bandwidth_meV": 837, "mean_spins_with_what_they_induce_μB": {"Ir": 0.92, "Pd": 0.41, "Pt": 0.38}, "chief_couplings": [{"pair": "Pt–Pt", "distance_Å": 2.75, "neighbours": 2, "J_meV": 11.3}, {"pair": "Ir–Pt", "distance_Å": 2.75, "neighbours": 8, "J_meV": 12.1}, {"pair": "Pd–Pt", "distance_Å": 2.76, "neighbours": 4, "J_meV": 7.8}, {"pair": "Pd–Pt", "distance_Å": 2.79, "neighbours": 2, "J_meV": 9.8}, {"pair": "Ir–Pd", "distance_Å": 2.76, "neighbours": 4, "J_meV": 20.1}, {"pair": "Pd–Pd", "distance_Å": 2.78, "neighbours": 4, "J_meV": 7.5}]}, "structure": {"cell": {"a": 8.329, "c": 3.9}, "sites": [["Ir", "2a", 0, 0, 0], ["Pd", "8i", 0.3318, 0, 0], ["Pt", "8h", 0.3351, 0.3351, 0]], "relaxed_in": "r²SCAN", "starting_structure": "a calculated one from the Alexandria database"}, "ground_state": {"method": "r²SCAN", "program": "dft", "energy_above_hull_meV_per_atom": 66, "magnetic_order": "ferromagnetic"}, "notes_on_the_results": {"notes": ["In this calculation it is a metal.", "All of one atom's couplings add up to: Ir +154, Pd +129, Pt +108 meV. The model fades them out between 12 and 24 Å, and each sum is of the faded ones, though the chief couplings are given whole.", "In the model this order is stable against every small turn, so no spiral, canting or other order lies lower. But the DFT code, with all the couplings that its k-mesh gives and none faded out, warned that the order is unstable. So it is doubtful that the order holds, though the model keeps it.", "Moments this small change their size as they turn, which the model leaves out, so the temperatures may be wrong by a factor of two or more. Couplings that oppose this order cancel 33% of those that favour it. The Monte Carlo's figure is sensitive to errors in that share.", "The magnons are from linear spin-wave theory without anisotropy, and the stiffness D of ħω = Dq² is 400 meV Å². That is an exchange stiffness A of 4.8 pJ/m. But the long waves depend too much on distant couplings for that to be given as a value. The higher magnons would be broadened by the electrons' spin flips. The model holds these small moments at a fixed size, so its magnons may be far off.", "The response is on a k-mesh of 648 points, with a smearing of 0.1 eV.", "A metal's distant couplings converge slowly. In our test on 142 metals of up to 16 atoms, by the force theorem, a k-mesh 1.5 times as fine, with the couplings faded out by 36 Å, changed the mean-field temperature by a median 1%. It changed those stiffnesses and magnon speeds that we would give as values by a median 3%, and one in ten by over 14%, and it reversed the order's stability against small turns in 9 of the metals.", "The remaining notes are on the crystal's structure and ground state.", "Spin–orbit coupling takes the ground state's largest spin moment from 0.71 to 0.32 μB."]}, "run_times": {"this_property": ["r²SCAN single point (9 atoms, 160 k-points, spin-polarised, light settings): 13 s on 4 vCPUs (Intel Xeon).", "r²SCAN single point with exchange couplings (9 atoms, 648 k-points, spin-polarised): 13 min on 16 vCPUs (Intel Xeon).", "UppASD, classical Heisenberg Monte Carlo temperature scan with the model's ground state and spin waves (9 spins and 17,386 couplings per cell, supercells of some thousands of spins): 14 min on 4 vCPUs (AMD EPYC).", "Together these used 4.5 vCPU-hours."]}}